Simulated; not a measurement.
{"material": "amorphous SiO₂/largely crystalline HfO₂ with an oxide layer of 75% P and 25% Pa", "family": "dipole layers between amorphous silica and largely crystalline hafnia", "design": {"dopant": "P", "codopant": "Pa", "share": 25}, "added_cations_1e14_per_cm2": {"P": 5.44, "Pa": 1.81}, "method": "Learned potentials made this structure. NEP89 quenched the two films, and PET-MAD relaxed them, and then, with every mass set to 25 u, melted the middle of the stack at 5000 K, held it at 3200 K for 4.5 ps, cooled it to 1400 K in 9 ps and then to 100 K, and relaxed it. r²SCAN at 500 eV (PAW, Γ point, dipole correction) then relaxed it for up to 12 steps, towards 0.12 eV/Å. Atoms tagged 0 stayed where the potentials put them, and those tagged 2 moved as one body. The undoped stacks' and crystalline oxides' values were calculated beforehand in the DFT code, with the same PAW files. A threshold shift is the vacuum step of a blank, which is the same stack with a layer of HfO₂, less this stack's. In trials with P alone, no chain of bonds joined the silica to the hafnia in 3 of 16 cells. The shift of such a cell is that of two separate faces with the oxide between them, and not of a bonded gate stack.", "check_against_measurements": "This method missed its check: for six elements, differences between mean shifts were 0.32 V off, where 0.25 was allowed and predicting no change gives 0.44. That supports a large change's direction, and not its size. The other quantities are unchecked. No measured shift was compared for P. No measured shift was compared for Pa.", "limits": "There is no silicon channel, gate metal or fixed charge, and the layer was put at the interface by hand. The potentials have no explicit long-range electrostatics. PET-MAD's energies favour large dipoles more than r²SCAN's do, so it probably exaggerates differences between layers. The slab's free faces can set its gap. The melt's height is fixed by an assumed volume for each oxide, which the added thickness mostly repeats.", "note": "This is one small glass. Its step scatters from glass to glass by 0.6 to 1.2 V, depending on the layer, so only the mean of many is a prediction. A state's shares are as the DFT code divides it among the atoms, and another division would give other shares.", "zero_of_the_shifts": "The blank only adds HfO₂ to HfO₂, which should shift nothing, yet its vacuum step lies 0.26 ± 0.05 V from that of the stack with no layer, for an unknown cause. So the zero of these shifts is unsure by about that much, and those from the blank were mostly more negative than the measured ones.", "threshold_shift_of_all_cells_V": {"mean": -0.594, "standard_error": 0.094, "cells": 126, "mean_from_the_stack_with_no_layer": -0.326}, "r2SCAN": {"vacuum_step_hafnia_less_silica_eV": -0.891, "slab_gap_eV": 2.752, "highest_filled_state_shares": {"O": 0.95, "Si": 0.0, "Hf": 0.05, "P": 0.01, "Pa": 0.0}, "lowest_empty_state_shares": {"O": 0.14, "Si": 0.0, "Hf": 0.02, "P": 0.0, "Pa": 0.84}, "threshold_shift_V": -0.61, "largest_force_left_eV_per_angstrom": 0.09, "dopants": {"P": {"effective_coordination_number": 3.94, "oxygen_bond_angstrom": 1.541, "share_of_its_oxygens_on_Si": 0.21, "share_of_its_oxygens_on_Hf": 0.71}, "Pa": {"effective_coordination_number": 5.83, "oxygen_bond_angstrom": 2.184, "share_of_its_oxygens_on_Si": 0.15, "share_of_its_oxygens_on_Hf": 0.69}}, "Si_O_Si_bridges": 44, "oxygens_on_one_Si": 8, "O_O_bonds": 0}, "structure_from_the_learned_potentials": {"cell_angstrom": [10.5, 10.5, 30.0], "elements": "O Si O O O O Si O O O Si O O O Si O O Si O Si O Si O O O Si O Si Si O Si Si O O O O Si O O O O O Si O O O O O Si Si Si Si O O O O O O O O Si O O Si Si Si O O Si O Si O O Hf O Hf Hf Hf Hf O Hf O Hf Hf O O Hf O Hf O Hf O Hf O O Hf O O O Hf O Hf O O O O O O O O O O Hf O O O O O O O O O O O Hf Hf Hf O Hf O O Hf O O O O Hf O Hf O Hf O O O O O O O P O O P O O O O O P O Pa O O P Pa O O O O P P O O", "tags": "0101000010011010010001010111010000100011110111101101010110111110100100111122112212211212121122221111122122211221212221111222122111121211122221211111111111111111111111111111", "positions_angstrom": [[2.121, 7.28, 5.09], [6.449, 8.95, 9.75], [10.264, 1.556, 7.824], [8.104, 9.908, 14.529], [2.691, 8.242, 7.579], [8.355, 8.876, 6.644], [4.831, 10.38, 5.973], [0.05, 10.174, 5.864], [6.981, 3.872, 13.276], [6.27, 8.581, 8.212], [0.687, 0.964, 6.601], [2.613, 9.009, 11.207], [1.462, 2.673, 9.804], [10.127, 7.461, 5.461], [2.56, 7.421, 10.906], [0.096, 8.623, 7.876], [5.405, 4.219, 6.239], [4.574, 5.511, 9.876], [1.073, 3.748, 7.429], [0.381, 2.865, 8.584], [3.674, 9.359, 5.395], [9.604, 4.438, 10.622], [3.021, 3.514, 5.566], [6.935, 7.604, 10.452], [0.8, 4.905, 5.106], [7.046, 5.37, 13.914], [5.764, 5.716, 14.894], [5.209, 9.942, 13.378], [0.868, 6.426, 5.673], [3.308, 4.505, 9.9], [1.425, 3.586, 5.854], [3.498, 0.993, 8.196], [4.831, 1.484, 5.499], [4.603, 10.494, 7.566], [7.512, 10.136, 10.145], [6.742, 6.724, 6.482], [9.913, 8.779, 6.414], [4.023, 2.496, 7.798], [3.332, 0.74, 9.799], [2.429, 3.859, 12.226], [7.626, 1.604, 12.012], [8.487, 5.595, 10.581], [6.857, 8.356, 6.726], [3.966, 6.962, 10.243], [2.376, 6.53, 12.255], [9.57, 3.576, 9.246], [5.808, 5.19, 10.874], [1.055, 6.288, 7.292], [2.246, 5.181, 13.182], [7.084, 6.181, 11.14], [1.317, 7.613, 8.182], [7.723, 0.028, 11.704], [0.813, 2.128, 5.451], [9.125, 9.863, 12.238], [2.126, 0.716, 7.343], [4.11, 0.156, 12.428], [4.895, 8.471, 14.144], [6.137, 9.443, 5.73], [9.303, 3.565, 11.94], [1.421, 7.289, 9.753], [3.743, 10.124, 10.909], [0.66, 4.934, 10.704], [3.9, 6.166, 16.579], [5.452, 5.758, 6.853], [8.208, 2.857, 12.887], [3.242, 7.932, 6.061], [4.287, 6.706, 6.246], [5.029, 9.425, 10.296], [4.372, 2.923, 6.255], [5.309, 5.519, 8.459], [1.985, 3.964, 10.662], [7.048, 6.449, 12.725], [7.818, 1.945, 21.342], [8.828, 0.98, 15.579], [2.608, 3.409, 22.889], [4.358, 4.823, 23.375], [6.166, 3.255, 20.793], [9.842, 8.724, 20.834], [4.358, 10.07, 23.389], [6.112, 5.935, 23.095], [5.995, 8.659, 20.768], [9.607, 3.405, 22.893], [0.858, 4.82, 23.375], [2.693, 8.822, 20.685], [3.123, 10.263, 19.246], [2.608, 0.683, 23.093], [7.606, 7.967, 18.042], [4.357, 8.696, 24.86], [2.345, 7.812, 16.955], [7.854, 3.447, 24.848], [7.958, 0.772, 19.747], [2.092, 2.044, 18.942], [9.609, 2.154, 24.477], [2.607, 8.657, 22.905], [4.354, 3.451, 24.846], [0.859, 10.068, 23.389], [0.835, 5.121, 13.92], [6.796, 9.569, 19.062], [10.434, 10.402, 14.379], [0.821, 5.941, 19.41], [1.116, 9.289, 17.638], [7.86, 4.821, 23.379], [0.858, 6.255, 24.906], [8.906, 7.57, 19.542], [4.358, 1.012, 24.906], [6.105, 3.41, 22.891], [6.106, 8.658, 22.906], [0.618, 2.162, 21.147], [5.528, 4.183, 18.93], [0.859, 1.01, 24.907], [0.861, 3.449, 24.846], [7.196, 1.36, 16.585], [2.608, 7.402, 24.484], [4.469, 4.541, 21.255], [7.864, 6.254, 24.909], [9.608, 0.678, 23.098], [6.11, 0.683, 23.095], [0.68, 4.688, 21.138], [7.675, 3.863, 17.481], [9.176, 2.156, 19.169], [0.934, 7.44, 20.692], [9.609, 5.933, 23.091], [9.606, 8.654, 22.904], [4.358, 6.256, 24.904], [9.475, 3.275, 20.744], [7.857, 10.068, 23.391], [6.108, 2.158, 24.476], [0.81, 6.525, 17.481], [2.201, 3.127, 20.748], [1.001, 9.844, 21.29], [6.334, 8.525, 16.34], [2.609, 2.159, 24.475], [4.487, 9.831, 21.278], [2.607, 5.935, 23.09], [4.3, 7.372, 20.995], [2.457, 4.756, 19.332], [5.966, 2.641, 17.431], [7.858, 1.009, 24.91], [9.61, 7.401, 24.484], [0.858, 8.696, 24.86], [6.11, 7.404, 24.486], [1.541, 7.46, 15.198], [7.853, 8.695, 24.862], [9.788, 10.086, 19.2], [10.222, 0.781, 17.036], [9.164, 9.029, 17.047], [4.294, 1.496, 17.835], [8.89, 2.388, 14.25], [4.437, 5.181, 15.522], [9.581, 4.776, 19.0], [6.527, 9.797, 12.512], [8.887, 4.745, 17.573], [9.969, 4.408, 16.554], [8.412, 6.21, 17.282], [7.715, 4.496, 21.171], [6.159, 7.117, 19.257], [5.35, 0.058, 14.932], [5.157, 9.106, 15.601], [3.899, 9.071, 16.434], [4.379, 5.85, 19.445], [6.4, 1.886, 19.258], [9.656, 8.003, 13.828], [10.248, 9.924, 17.715], [10.277, 6.355, 15.301], [8.412, 5.565, 14.696], [2.807, 7.447, 18.961], [4.758, 3.83, 16.125], [7.921, 9.665, 21.274], [3.4, 1.265, 19.056], [9.4, 9.491, 13.762], [3.993, 1.953, 20.376], [3.442, 5.09, 14.327]]}, "structure_after_r2SCAN": {"cell_angstrom": [10.5, 10.5, 30.0], "elements": "O Si O O O O Si O O O Si O O O Si O O Si O Si O Si O O O Si O Si Si O Si Si O O O O Si O O O O O Si O O O O O Si Si Si Si O O O O O O O O Si O O Si Si Si O O Si O Si O O Hf O Hf Hf Hf Hf O Hf O Hf Hf O O Hf O Hf O Hf O Hf O O Hf O O O Hf O Hf O O O O O O O O O O Hf O O O O O O O O O O O Hf Hf Hf O Hf O O Hf O O O O Hf O Hf O Hf O O O O O O O P O O P O O O O O P O Pa O O P Pa O O O O P P O O", "tags": "0101000010011010010001010111010000100011110111101101010110111110100100111122112212211212121122221111122122211221212221111222122111121211122221211111111111111111111111111111", "positions_angstrom": [[2.121, 7.28, 5.09], [6.477, 8.947, 9.75], [10.264, 1.556, 7.824], [8.17, 9.968, 14.521], [2.691, 8.242, 7.579], [8.355, 8.876, 6.644], [4.831, 10.38, 5.973], [0.05, 10.174, 5.864], [7.045, 3.859, 13.279], [6.27, 8.581, 8.212], [0.687, 0.964, 6.601], [2.654, 9.029, 11.208], [1.464, 2.684, 9.805], [10.127, 7.461, 5.461], [2.593, 7.445, 10.894], [0.096, 8.623, 7.876], [5.405, 4.219, 6.239], [4.577, 5.524, 9.873], [1.073, 3.748, 7.429], [0.381, 2.865, 8.584], [3.674, 9.359, 5.395], [9.615, 4.434, 10.616], [3.021, 3.514, 5.566], [6.931, 7.587, 10.441], [0.8, 4.905, 5.106], [7.18, 5.365, 13.902], [5.944, 5.755, 14.93], [5.284, 9.974, 13.378], [0.868, 6.426, 5.673], [3.293, 4.541, 9.869], [1.425, 3.586, 5.854], [3.498, 0.993, 8.196], [4.831, 1.484, 5.499], [4.603, 10.494, 7.566], [7.58, 10.1, 10.138], [6.742, 6.724, 6.482], [9.913, 8.779, 6.414], [4.023, 2.496, 7.798], [3.347, 0.751, 9.801], [2.492, 3.881, 12.204], [7.698, 1.583, 11.996], [8.48, 5.569, 10.562], [6.857, 8.356, 6.726], [3.995, 6.988, 10.225], [2.416, 6.542, 12.236], [9.574, 3.58, 9.238], [5.798, 5.187, 10.882], [1.055, 6.288, 7.292], [2.374, 5.196, 13.173], [7.086, 6.166, 11.13], [1.317, 7.613, 8.182], [7.795, 0.004, 11.697], [0.813, 2.128, 5.451], [9.194, 9.837, 12.243], [2.126, 0.716, 7.343], [4.172, 0.171, 12.432], [4.986, 8.517, 14.173], [6.137, 9.443, 5.73], [9.351, 3.557, 11.936], [1.44, 7.307, 9.755], [3.784, 10.145, 10.915], [0.665, 4.944, 10.702], [4.014, 6.252, 16.506], [5.452, 5.758, 6.853], [8.265, 2.835, 12.882], [3.242, 7.932, 6.061], [4.287, 6.706, 6.246], [5.072, 9.461, 10.292], [4.372, 2.923, 6.255], [5.309, 5.519, 8.459], [1.993, 3.981, 10.655], [7.104, 6.436, 12.711], [8.001, 2.133, 21.322], [8.955, 0.997, 15.609], [2.779, 3.606, 22.869], [4.529, 5.02, 23.355], [6.336, 3.46, 20.785], [10.029, 8.941, 20.814], [4.529, 10.267, 23.369], [6.283, 6.132, 23.075], [6.166, 8.846, 20.756], [9.778, 3.602, 22.873], [1.029, 5.018, 23.355], [2.854, 9.008, 20.656], [3.186, 10.472, 19.25], [2.779, 0.88, 23.073], [7.798, 8.129, 18.046], [4.528, 8.894, 24.84], [2.46, 7.916, 16.893], [8.025, 3.645, 24.828], [8.116, 0.972, 19.718], [2.278, 2.308, 18.892], [9.78, 2.352, 24.457], [2.778, 8.854, 22.885], [4.525, 3.648, 24.826], [1.03, 10.266, 23.369], [1.017, 5.118, 14.005], [6.995, 9.729, 19.041], [10.527, 10.39, 14.372], [0.928, 6.159, 19.41], [1.231, 9.399, 17.576], [8.031, 5.018, 23.358], [1.028, 6.452, 24.886], [9.221, 7.746, 19.44], [4.53, 1.209, 24.885], [6.276, 3.608, 22.871], [6.276, 8.855, 22.885], [0.811, 2.382, 21.114], [5.631, 4.368, 18.904], [1.03, 1.208, 24.887], [1.032, 3.646, 24.826], [7.366, 1.49, 16.65], [2.779, 7.599, 24.464], [4.633, 4.744, 21.221], [8.034, 6.452, 24.889], [9.779, 0.875, 23.078], [6.281, 0.88, 23.075], [0.81, 4.905, 21.113], [7.767, 4.064, 17.521], [9.336, 2.348, 19.14], [1.123, 7.65, 20.69], [9.78, 6.13, 23.071], [9.777, 8.852, 22.884], [4.529, 6.453, 24.884], [9.648, 3.453, 20.728], [8.028, 10.266, 23.371], [6.279, 2.356, 24.456], [0.937, 6.631, 17.426], [2.384, 3.362, 20.718], [1.166, 10.044, 21.268], [6.456, 8.598, 16.344], [2.78, 2.356, 24.454], [4.664, 10.016, 21.237], [2.778, 6.132, 23.07], [4.466, 7.556, 20.948], [2.6, 5.006, 19.357], [6.099, 2.777, 17.442], [8.029, 1.207, 24.89], [9.781, 7.598, 24.464], [1.029, 8.893, 24.84], [6.281, 7.601, 24.466], [1.637, 7.536, 15.154], [8.024, 8.892, 24.842], [9.991, 10.302, 19.182], [10.457, 0.995, 17.003], [9.244, 9.359, 17.024], [4.456, 1.615, 17.846], [8.95, 2.36, 14.238], [4.576, 5.247, 15.484], [9.703, 4.963, 18.991], [6.589, 9.786, 12.498], [9.014, 4.892, 17.575], [10.077, 4.479, 16.567], [8.608, 6.371, 17.193], [7.871, 4.702, 21.142], [6.39, 7.274, 19.281], [5.479, 0.125, 14.913], [5.282, 9.184, 15.608], [4.027, 9.182, 16.443], [4.535, 6.053, 19.427], [6.545, 2.074, 19.27], [9.672, 8.015, 13.905], [10.424, 10.146, 17.694], [10.417, 6.372, 15.3], [8.59, 5.541, 14.609], [2.962, 7.624, 18.908], [4.849, 3.892, 16.102], [8.098, 9.844, 21.245], [3.531, 1.458, 19.054], [9.458, 9.51, 13.778], [4.135, 2.122, 20.375], [3.649, 5.152, 14.233]]}, "run_times": ["melt and quench of 2 cells with the learned potential PET-MAD, 64 runs (172 atoms): 2,131 to 17,304 s each on 4 vCPUs (AMD EPYC, Intel Xeon).", "r²SCAN relaxation, 128 runs (172 atoms): 285 to 2,963 s each on 16 vCPUs (AMD EPYC, Intel Xeon).", "HSE06 single point, 4 runs (172 atoms): 396 to 627 s each on 16 vCPUs (AMD EPYC)."]}